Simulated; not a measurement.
{"formula": "Cu2MgSiTe3S", "space_group": "Cm", "property": "point defect", "of": {"defect": "Cu vacancy"}, "method": {"name": "r²SCAN+rVV10 supercell at one k-point, searched from several starting structures in PBEsol, corrected for its size, and set against HSE06's band edges", "program": "VASP 6.6.1, with our DFT code for the band edges and the permittivity, and pydefect 0.10.1 for the correction"}, "notes": ["Charges from +1 to −1 were calculated, in a supercell of 48 atoms whose images lie 10.9 Å apart. There, at one mean-value k-point, away from Γ, VASP relaxed six defect structures with PBEsol, and then, with r²SCAN+rVV10, the best at each charge that the defect held. A relaxation stops, often at its first step in the second functional, once it is predicted to gain under 4 meV more in the first or 8 meV in the second, and that gain is counted. One that runs out of steps may have up to 50 meV left. The size correction (after Kumagai and Oba) uses a static permittivity of 9.8 to 10.7 by axis.", "The remaining notes are on the crystal's structure and ground state.", "r²SCAN+rVV10 puts Cu's and Ag's filled d levels too high, so such a compound's gap is typically 0.6 to 1.1 eV too narrow, and can close."], "caution": "Some of these results are doubtful; see the notes after them.", "structure": {"cell": {"a": 8.384, "b": 8.391, "c": 6.968, "beta": 125.8}, "sites": [["Cu", "4b", 0, 0.225, 0], ["Mg", "2a", 0.4545, 0, 0.4455], ["Si", "2a", 0.0048, 0, 0.4664], ["Te", "2a", 0.6314, 0, 0.2041], ["Te", "4b", 0.1253, 0.2365, 0.7413], ["S", "2a", 0.0916, 0, 0.2256]], "relaxed_in": "r²SCAN+rVV10", "starting_structure": "a calculated one from the Open Quantum Materials Database"}, "values": {"host_band_gap_eV": 1.72, "stable_charges": [0, -1], "transition_levels": [{"charges": "0/-1", "above_valence_band_eV": 0.06, "below_conduction_band_eV": 1.66, "kind": "shallow acceptor"}], "formation_energy_with_fermi_level_at_valence_band_top_eV": {"0": 0.64, "-1": 0.7}, "formation_energy_with_fermi_level_in_mid_gap_eV": -0.16, "growth_for_these_energies": {"favours_the_defect": "most", "chemical_potentials_from_elements_at_0_K_eV": {"Cu": -0.1}, "in_equilibrium_with": ["the phases into which the crystal would decompose, in its place", "solid Cu₄Si from our own calculations", "solid Si₂Te₃ from our own calculations", "solid Cu₃SiTe₄ from Alexandria"]}}, "ground_state": {"method": "r²SCAN+rVV10", "program": "our DFT code", "energy_above_hull_meV_per_atom": 87, "magnetic_order": "none"}, "notes_on_the_results": {"notes": ["Aligned by the mean electrostatic potential, HSE06's valence-band top lies 0.47 eV below r²SCAN+rVV10's, and its conduction-band bottom 0.07 eV above r²SCAN+rVV10's, whose gap is 1.18 eV with the supercell's settings. These values leave out spin–orbit coupling, which narrows the ground state's gap by 0.08 eV. Unless it is said below, a deep level stays put while those edges move, so its depth changes by that edge's shift.", "The level (0/−1) is shallow: no deeper state of its hole was found by a search that began in PBEsol, and a hydrogen-like model with a calculated band mass of 0.46 free-electron masses binds it by roughly 0.058 eV.", "At a charge of −1, its nearest S (at first 2.28 Å away) moves by under 0.05 Å on average, and its 3 nearest Te (at first 2.56 to 2.59 Å away) move about 0.15 Å inwards.", "These energies put the crystal 87 meV per atom above its competing phases of other formulas, so it is taken as level with them, which narrows the chemical potentials' range or fixes them.", "With the Fermi level less than 1.02 eV below the conduction-band bottom its energy is below zero, so it would form until it had pushed the Fermi level back. No growth is in equilibrium with so unstable a crystal. Its own atoms' chemical potentials are on average 0.09 eV higher than those that are used, and one element's may be many times that, which would shift the formation energies, but not the levels."], "on_the_method": {"known_error": "This sort of defect wasn't checked systematically, but donors' levels deeper than 0.1 eV were 0.4 eV from measured ones on average, and anion vacancies' 0.6 eV; formation energies were 0.5 eV off for Schottky and Frenkel pairs, nearly all in halides, and a like calculation of neutral oxygen vacancies was 0.8 eV off."}}, "run_times": {"this_property": ["Our DFT code, r²SCAN single point, 2 runs (8 atoms): 10 s (60 k-points) and 24 s (200 k-points) on 4 vCPUs (AMD EPYC).", "Our DFT code, r²SCAN single point with band energies, 2 runs (8 atoms, 60 k-points): 10 s (bands at 21 k-points) and 30 s (bands at 106 k-points) on 4 vCPUs (AMD EPYC).", "Our DFT code, HSE06 single point with band energies (8 atoms, 75 k-points, bands at 5 k-points): 2.0 min on 16 vCPUs (AMD EPYC).", "Our DFT code, r²SCAN single point with band energies (8 atoms, 100 k-points, bands at 4 k-points): 13 s on 4 vCPUs (AMD EPYC).", "Our DFT code, r²SCAN DFPT Γ-point phonons, permittivity and Born charges with their ground state (8 atoms, 120 k-points, further k-points of its own for the field's response): 71 s on 16 vCPUs (AMD EPYC).", "pydefect, finite-size charge corrections, 5 runs: 2 to 3 s each on 4 vCPUs (AMD EPYC), summing to 14 s.", "Its runs, timed or not, include those on the perfect crystal, and any on an element, but not those behind its hull of competing phases."]}}